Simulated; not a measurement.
{"formula": "CdZnO2", "space_group": "Pna2_1", "property": "electric field gradients and quadrupole couplings", "method": {"name": "r²SCAN", "program": "dft", "known_error": "In our tests on 74 crystals, 83 quadrupole couplings of various elements lay typically 10% from the measured ones, and within 25% four times in five, though small ones can be far off."}, "notes": ["The gradients are for atoms at rest. Vzz is the tensor's principal value of largest size. A coupling is the size of eQVzz/h, for the isotope's tabulated quadrupole moment Q (Stone, IAEA, INDC(NDS)-0833, 2021). A site's number counts its element's sites in the structure's order.", "The remaining notes are on the crystal's structure and ground state.", "The gap of an oxide of Zn, Cd, In or tetravalent Sn in r²SCAN is often half the real one."], "caution": "Some of these results are doubtful; see the notes after them.", "values": {"sites": {"Cd": {"Vzz_1e21_V_per_m2": 2.47, "asymmetry": 0.68}, "Zn": {"Vzz_1e21_V_per_m2": 0.77, "asymmetry": 0.22, "Vzz_axis": "at 82° to its shortest bond (to O)", "isotope": "67Zn", "quadrupole_coupling_size_MHz": 2.27, "highest_NQR_line_MHz": 0.673}, "O1": {"Vzz_1e21_V_per_m2": -0.68, "asymmetry": 0.94, "isotope": "17O", "quadrupole_coupling_size_MHz": 0.42, "highest_NQR_line_MHz": 0.112}, "O2": {"Vzz_1e21_V_per_m2": -0.87, "asymmetry": 0.73, "isotope": "17O", "quadrupole_coupling_size_MHz": 0.54, "highest_NQR_line_MHz": 0.149}}}, "structure": {"cell": {"a": 5.897, "b": 6.894, "c": 5.449}, "sites": [["Cd", "4a", 0.0898, 0.1229, 0], ["Zn", "4a", 0.0765, 0.6266, 0.0029], ["O", "4a", 0.0613, 0.6076, 0.3638], ["O", "4a", 0.1004, 0.1423, 0.4073]], "relaxed_in": "r²SCAN", "starting_structure": "a calculated one from the Alexandria database"}, "ground_state": {"method": "r²SCAN", "program": "dft", "energy_above_hull_meV_per_atom": 41, "magnetic_order": "none"}, "notes_on_the_results": {"notes": ["Where the asymmetry is near 1, Vzz's sign and axis say little.", "The remaining notes are on the crystal's structure and ground state.", "Learned potentials relaxed some other structures of this formula and put them higher, and DFT didn't calculate them, so one may still be lower."]}, "run_times": {"this_property": ["r²SCAN single point with electric field gradients (16 atoms, 160 k-points): 15 s on 4 vCPUs (AMD EPYC)."]}}